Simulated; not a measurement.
{"title": "Selective deposition: RuO₄ [ruthenium tetroxide] on a layer of the inhibitor BuPO₃H₂ [butylphosphonic acid] on amorphous SiO₂ with 4.1 OH per nm²", "layer": {"each_molecule_binds_by": "BuPO₃H₂ + OH* → PC₄H₁₀O₃* + H₂O", "molecules_in_the_full_cell": 5, "molecules_per_nm2": 3.4, "note": "The layer is taken as given here, whether or not it would form and last at a process's temperature."}, "notation": "A star marks what is bound to the surface, and an inhibitor's group is written as its formula in square brackets.", "series": [{"series": "Selective deposition: RuO₄ [ruthenium tetroxide] on a layer of BuPO₃H₂ [butylphosphonic acid] on each surface", "what_changes": "the surface"}, {"series": "Selective deposition: each precursor on a layer of BuPO₃H₂ [butylphosphonic acid] on amorphous SiO₂ with 4.1 OH per nm²", "what_changes": "the precursor"}, {"series": "Selective deposition: RuO₄ [ruthenium tetroxide] on a layer of each inhibitor on amorphous SiO₂ with 4.1 OH per nm²", "what_changes": "the inhibitor"}], "method": {"slab": "The slab was cut from a glass that the learned potential PET-MAD-S 1.6 quenched from the melt, and that r²SCAN+rVV10 relaxed to zero stress. Its lower part is held, and the cut bonds there are capped with H or OH. That potential chose which silanols to condense, and annealed the top, and r²SCAN+rVV10 then chose among several forms. Learned potentials proposed the layer's packing. For this record DFT relaxed all but the 34 held atoms of the slab's 181 (Si₂₉P₅C₂₀H₅₇O₇₀), in a periodic cell of 12.05 by 12.04 Å at 91° (1.45 nm²) that is 30 Å high. Those atoms and that height are the full layer's.", "dft": "Plane-wave PAW DFT, with a cutoff of 540 eV (around which the plane waves fade out), the Γ point alone, Gaussian smearing of 0.01 eV and a dipole correction. Each gas is one molecule in a box, at the same cutoff. Structures were converged on r²SCAN+rVV10's own forces, to 0.05 eV/Å, or at worst 0.1, unless a doubt says otherwise, by our optimiser, in which a learned potential only chooses the next point. Each energy is then a single point with a search for lower electronic states, magnetic ones included. The values in HSE06-D3(BJ), optB88-vdW and rev-vdW-DF2 are such single points on r²SCAN+rVV10's structures, and not those methods' own minima or saddles.", "search": "The structures were proposed by the potential PET-MAD (PET-MAD-S 1.6, learned from r²SCAN without spin), with D3(BJ) added. For binding, the whole precursor was dropped on the layer from up to 32 starts, and the lowest were briefly annealed with the layer. A reaction's own start counts as bound too, unless the potential's way in to it has a hump that would hinder it. A lower start behind such a hump is noted, or listed as a reaction if it binds by over 1.8 eV. Each search's energies count from the lowest, in DFT, of a few forms of the layer alone, among them any lower one that it had itself made. These reactions were searched, unless a note says otherwise: the sort that is fastest on the clean face and up to two others, at the roomiest places that the layer leaves, and the likeliest of a few sorts of attack on the inhibitor. For each, the precursor was lowered into the layer from up to 32 starts, held with its bonds half made, and annealed. The lowest structures were climbed to saddles, or scanned along those bonds. Where the top was low, the precursor was also drawn back out by stages, to look for a higher point on its way in. DFT then converged the best path's top and its products, but didn't follow the path between them. A saddle has a negative curvature in DFT along the reacting bonds, and may have soft unstable motions besides. Where none was reached, the top is a structure that springs held, without the springs' energy, which can lie above or below the true saddle. Where the way in has a top too, the values are for the one whose free energy at 500 K is estimated to be higher, and each rate takes whichever is higher by its own method and temperature. A second learned potential also annealed some of the best structures, and its structure is used where DFT found that clearly lower. A lower pose or path, or another reaction altogether, may exist.", "states": "All of these are r²SCAN+rVV10's, unless a key names another method. An atom's number is its place in the cell, and a bonded neighbour is any atom within about 1.3 times the sum of the covalent radii, which at a saddle can be a mere contact. Energies count from the surface before the step, with any arriving gas far away. Atoms' moments are Hirshfeld's. A slab's gap and edges are those of the whole thin slab at its k-points, surface states and underside included, so they aren't the material's own. The dipole is the whole cell's, and is positive where its positive end is on top. The room above a site is the mean distance to the inhibitors' nearest heavy atom from points 1.5, 3 and 4.5 Å above it, each counted up to 6 Å. Positions are those of the precursor and the atoms that hold it, with the vacuum along +z.", "rates": "Rates are by transition-state theory, from each named method's energies on r²SCAN+rVV10's structures, with a value for each temperature. The spread is the range of the methods' logarithms. rev-vdW-DF2 and optB88-vdW are close kin, so their agreement shows little. Gases are ideal, with their translation, rigid rotation, symmetry number and spin. Calculated vibrations are r²SCAN+rVV10's harmonic ones, of the whole molecule and of the surface's light atoms that it engages. A small imaginary one counts as real, and any under 50 cm⁻¹ is raised to that. Vibrations from the clean face are r²SCAN+rVV10's harmonic ones for the same sort of state without the inhibitor, so they leave out any entropy that crowding takes. Estimated vibrations come from a rule of ours, which turns a gas's rigid motions into soft vibrations and is fitted to calculated ones, so their prefactors are only typical ones. On 919 calculated states, most of them outside that fit, it misses the free energy's thermal part by 12% on average (about 13-fold in a rate at 280 °C), and by far more with bulky ligands, so it's shifted to match a like calculated state where there is one. Every site is taken to cover 0.2 nm², to match the calculated one, to ignore its neighbours and to trap each molecule that strikes it while it's empty. Desorption follows from that by detailed balance. “At once” marks a constant over kT/h, about 10¹³ s⁻¹, where this theory fails and no spread is given. A reaction's rate is how fast an unreacted site is converted for good, if that were its only reaction. A product can fall back until its by-product leaves, or until a further step uses it up, which is assumed to take a second. Only the time that a site spends unreacted is counted, so a rate can exceed that step's. The rate includes the wait for a molecule, so it can't exceed the collisions, and methods that all reach that limit may still differ on the barrier. Tunnelling, other conformers and a weakly bound molecule's free gliding are left out, so the spread isn't the whole error. These are single steps on an ideal face, and not rates of growth."}, "known_errors": ["This method's transition states missed our check against measurements: r²SCAN+rVV10 put 18 of 19, mostly of small molecules on silicon and metals, lower against the gas than experiments do, and was off by 0.38 eV on average (76% of their mean size, or 3.7 decades in a rate at 250 °C), and rev-vdW-DF2 by 0.30 eV (59%). A second check judged r²SCAN+rVV10's mean errors by pass marks that we fixed beforehand. Its measurements are mostly of small molecules, and its desorptions mostly of weakly bound ones, near 200 K. The 55 free-energy barriers to desorption from metals were 22% off, mostly too high, which passes, but is no better than guessing one value for all (rev-vdW-DF2 was 30% off, mostly too low, and misses). Without Au and Ag r²SCAN+rVV10's error is 32%, which would miss. The 31 on bare oxides and graphite were 18% off, which passes (rev-vdW-DF2 was 29% off, and misses). The 20 prefactors of desorption were 1.5 decades off, mostly too high, which only just passes, but is no better than guessing one value for all. The 16 free-energy barriers to a first reaction on metals were 26% off, mostly too low, which misses (rev-vdW-DF2 was 26% off, mostly too low, and misses). The 14 free-energy barriers to a layer's decomposition on metals were 51% off, mostly too high, which misses, and is no better than guessing one value for all (rev-vdW-DF2 was 50% off, and misses). The worst was four times too high, in a perfect layer that left its fragments no free site, and 3 more layers gave no value. The 10 chances that a precursor reacts at a collision were 4.2 decades off, too high in 8, which misses, and is no better than guessing one value for all (rev-vdW-DF2 was 4.0 decades off, too high in 8, and misses). About half of those references are our estimates from the dose that saturates a face, whereas the calculation is for its best site. The 12 chances that H₂ or CH₄ reacts at a collision with a metal were 1.6 decades off, too high in 12, which passes (rev-vdW-DF2 was 1.0 decades off, too high in 10, and passes). The 43 full layers' densities were 27% off, which misses. On metals the outcome was right for 42 of 43 molecules that react on heating, and 18 of 27 that leave whole, which misses. Another 5 of its slowest cases hadn't ended. No rate was checked for a precursor of Mo, Ru or Hf, on a native oxide, or for any precursor on a layer.", "The layer is one packing in a small periodic cell, on an ideal slab, and a missing molecule repeats in every cell. A real layer has a range of gaps, and boundaries and dirt, and can spread aside to make room. A co-reactant can also change it, as by hydrolysing a silane's remaining ligands. So these numbers don't say whether a real film grows. No barrier in a layer has been checked against a measurement.", "Forty cases on layers were searched again, from another seed and with twice the effort. In r²SCAN+rVV10, 76 bound states moved by 0.06 eV on average (5% of the binding), and three were lower by 0.2 to 0.9 eV. 126 reactions' tops moved by 0.15 eV (13% of their mean distance from the gas's level): 12 were lower by 0.2 to 1.3 eV, and 14 higher by 0.2 to 1.0. So the fastest rate at 250 °C moved over a hundredfold on 17 of 75 faces. Both searches share their potentials and their rules for sites, and can miss the same path.", "Outside the rates, energies are electronic ones, extrapolated to no smearing, with no zero-point, thermal or entropy terms and no spin–orbit coupling. They hold for this slab and coverage, and the slab's size wasn't varied for this case.", "These are calculated steps on ideal slabs, and no forecast of whether or where a film grows, even where the methods agree. A rule that we built on such steps called 22 of 50 published cases of selective deposition rightly (44%), where always saying “no selectivity” gets 25.", "The SiO₂ slab isn't in its lowest form. The values here count from the slab as it was prepared, unless they say otherwise."], "doubts": ["This is one patch of 1.5 nm² of one glass, whose sites differ from each other and from other patches'. It has strained small rings, and hollows about 5 Å deep."], "on_the_full_layer": {"the_layer_alone": {"room_above_the_roomiest_site_Å": 3.1, "gap_eV": {"r²SCAN+rVV10": 5.39, "HSE06-D3(BJ)": 6.38}, "band_edges_from_the_vacuum_eV": {"r²SCAN+rVV10": {"highest_filled": -7.12, "lowest_empty": -1.73}, "HSE06-D3(BJ)": {"highest_filled": -7.87, "lowest_empty": -1.49}}, "dipole_e_Å": -0.38}, "binding": {"value": {"quantity": "adsorption energy of the whole precursor, which is negative where it binds", "eV": {"r²SCAN+rVV10": -0.72, "HSE06-D3(BJ)": -0.7, "optB88-vdW": -0.74, "rev-vdW-DF2": -0.54}, "agreement": "The slab's 4 methods with dispersion agree on the sign, and span 0.20 eV, or 28% of r²SCAN+rVV10's value."}, "held_by": "no bond or hydrogen bond, going by distances", "shortest_distances_Å": {"its Ru to an inhibitor's O": 3.07}, "height_of_its_Ru_above_the_undisturbed_layer's_highest_heavy_atom_Å": -2.6, "bader_charge_of_the_bound_molecule_e": -0.04}, "reactions": [{"sort": "addition of the face's O–H to its oxo ligand", "equation": "O–H* + RuO₄ → O–RuO₃(OH)*"}, {"sort": "an attack at a C–H bond of the inhibitor's, whose carbon is bonded to C", "equation": "[C₄H₉O₃P]H* + RuO₄ → [C₄H₉O₃P]ORuO₂(OH)*", "outcome": "DFT converged a saddle, which in the learned potential leads from the whole precursor to the products. On the way in between the inhibitors, the potential found no hump that lay above both its own top of the reaction and a level 1.1 eV under the gas.", "values": [{"quantity": "energy of the saddle, from the layer and the gas apart", "eV": {"r²SCAN+rVV10": 0.6, "HSE06-D3(BJ)": 0.59, "optB88-vdW": 0.54, "rev-vdW-DF2": 0.65}, "agreement": "The slab's 4 methods with dispersion agree on the sign, and span 0.11 eV, or 18% of r²SCAN+rVV10's value."}, {"quantity": "barrier, from the bound precursor to the saddle", "eV": {"r²SCAN+rVV10": 1.32, "HSE06-D3(BJ)": 1.29, "optB88-vdW": 1.28, "rev-vdW-DF2": 1.19}, "agreement": "The slab's 4 methods with dispersion span 0.13 eV, or 10% of r²SCAN+rVV10's value."}, {"quantity": "reaction energy with all the products on the surface, from the layer and the gas apart", "eV": {"r²SCAN+rVV10": -1.29, "HSE06-D3(BJ)": -2.01, "optB88-vdW": -1.1, "rev-vdW-DF2": -0.96}, "agreement": "The slab's 4 methods with dispersion agree on the sign, and span 1.05 eV, or 81% of r²SCAN+rVV10's value."}], "notes": ["In HSE06-D3(BJ) the atoms' moments differ much from r²SCAN+rVV10's in the reaction's top."], "states": [{"state": "the reaction's top", "energy_eV": 0.6, "lengths_Å": {"H177–O183": 1.15, "C166–O184": 2.44, "C166–H177": 1.44}, "height_of_its_Ru_above_the_undisturbed_layer's_highest_heavy_atom_Å": -0.5, "bonded_neighbours_Å": {"C166": "H178 1.10, C167 1.50, C165 1.50", "H177": "O183 1.15", "O183": "H177 1.15, Ru182 1.78", "O184": "Ru182 1.72"}, "bader_charges_e": {"C166": -0.07, "H177": 0.4, "O183": -0.79, "O184": -0.66}, "gap_eV": {"r²SCAN+rVV10": 1.68, "HSE06-D3(BJ)": 2.69}, "dipole_e_Å": -0.62}, {"state": "the products on the surface", "energy_eV": -1.29, "lengths_Å": {"H177–O183": 0.97, "C166–O184": 1.43, "C166–H177": 2.59}, "height_of_its_Ru_above_the_undisturbed_layer's_highest_heavy_atom_Å": -0.5, "bonded_neighbours_Å": {"C166": "H178 1.10, O184 1.43, C167 1.53, C165 1.53", "H177": "O183 0.97", "O183": "H177 0.97, Ru182 1.88", "O184": "C166 1.43, Ru182 1.88"}, "bader_charges_e": {"C166": 0.52, "H177": 0.58, "O183": -0.97, "O184": -0.96}, "gap_eV": {"r²SCAN+rVV10": 1.45, "HSE06-D3(BJ)": 2.9}, "dipole_e_Å": -0.76}], "positions_Å": {"the reaction's top": "C165 8.09 5.04 20.79; C166 7.46 3.98 19.95; C167 7.86 3.91 18.51; H177 7.38 2.74 20.68; H178 6.36 3.94 20.07; Ru182 9.01 1.34 21.51; O183 7.31 1.83 21.39; O184 9.42 2.61 20.42; O185 9.65 1.66 23.03; O186 9.31 -0.17 20.82"}}], "rates": {"celsius": [150, 250, 350], "gas_pressure_Pa": 10, "log10_collisions_with_a_site_per_second": [4.3, 4.3, 4.2], "the_whole_molecule": {"vibrations": "estimated", "entropy_of_adsorption_J_per_mol_K_at_250_C_and_1_bar": -141, "desorption": {"log10_prefactor_per_second_at_250_C": 15.4, "arrhenius_activation_energy_eV_at_250_C": {"r²SCAN+rVV10": 0.5, "rev-vdW-DF2": 0.32, "optB88-vdW": 0.52, "HSE06-D3(BJ)": 0.47}, "log10_rate_constant_per_second": {"r²SCAN+rVV10": [9.4, 10.6, 11.4], "rev-vdW-DF2": [11.6, 12.3, 12.8], "optB88-vdW": [9.2, 10.4, 11.2], "HSE06-D3(BJ)": [9.7, 10.8, 11.5], "spread": [2.4, 1.9, 1.6]}}, "log10_share_of_sites_taken_if_it_did_not_react": {"r²SCAN+rVV10": [-5.1, -6.4, -7.1], "rev-vdW-DF2": [-7.3, -8.1, -8.6], "optB88-vdW": [-4.9, -6.2, -7.0], "HSE06-D3(BJ)": [-5.4, -6.6, -7.3], "spread": [2.4, 1.9, 1.6]}}, "reactions": [{"equation": "O–H* + RuO₄ → O–RuO₃(OH)*"}, {"equation": "[C₄H₉O₃P]H* + RuO₄ → [C₄H₉O₃P]ORuO₂(OH)*, where the inhibitor's group is in square brackets", "vibrations": "calculated and estimated", "over_its_transition_state_from_the_bound_molecule": {"log10_prefactor_per_second_at_250_C": 12.2, "arrhenius_activation_energy_eV_at_250_C": {"r²SCAN+rVV10": 1.07, "rev-vdW-DF2": 0.94, "optB88-vdW": 1.04, "HSE06-D3(BJ)": 1.04}, "log10_rate_constant_per_second": {"r²SCAN+rVV10": [-0.5, 1.9, 3.6], "rev-vdW-DF2": [1.0, 3.1, 4.6], "optB88-vdW": [-0.1, 2.3, 3.9], "HSE06-D3(BJ)": [-0.1, 2.2, 3.8], "spread": [1.5, 1.2, 1.0]}}, "log10_reverse_rate_constant_per_second": {"r²SCAN+rVV10": [-7.9, -3.9, -1.2], "rev-vdW-DF2": [-4.6, -1.3, 1.0], "optB88-vdW": [-5.1, -1.6, 0.7], "HSE06-D3(BJ)": [-16.4, -10.8, -7.0], "spread": [11.8, 9.5, 8.0]}, "log10_chance_that_a_colliding_molecule_reacts_before_it_leaves": {"r²SCAN+rVV10": [-10.0, -8.7, -7.8], "rev-vdW-DF2": [-10.6, -9.2, -9.3], "optB88-vdW": [-9.3, -8.2, -8.1], "HSE06-D3(BJ)": [-9.9, -8.6, -7.7], "spread": [1.3, 1.0, 1.6]}, "log10_rate_per_site_per_second_if_it_were_the_only_reaction": {"r²SCAN+rVV10": [-5.7, -4.4, -3.6], "rev-vdW-DF2": [-6.3, -5.0, -5.0], "optB88-vdW": [-5.0, -3.9, -3.9], "HSE06-D3(BJ)": [-5.6, -4.4, -3.5], "spread": [1.3, 1.1, 1.5]}}]}}, "on_the_layer_with_one_molecule_missing": {"the_layer_alone": {"room_above_the_roomiest_site_Å": 3.3, "gap_eV": {"r²SCAN+rVV10": 5.56, "HSE06-D3(BJ)": 6.59}, "band_edges_from_the_vacuum_eV": {"r²SCAN+rVV10": {"highest_filled": -7.27, "lowest_empty": -1.71}, "HSE06-D3(BJ)": {"highest_filled": -8.05, "lowest_empty": -1.47}}, "dipole_e_Å": -0.33}, "binding": {"value": {"quantity": "adsorption energy of the whole precursor, which is negative where it binds", "eV": {"r²SCAN+rVV10": -0.65, "HSE06-D3(BJ)": -0.69, "optB88-vdW": -0.78, "rev-vdW-DF2": -0.45}, "agreement": "The slab's 4 methods with dispersion agree on the sign, and span 0.33 eV, or 51% of r²SCAN+rVV10's value."}, "held_by": "no bond or hydrogen bond, going by distances", "shortest_distances_Å": {"its Ru to the face's O": 3.29}, "height_of_its_Ru_above_the_undisturbed_layer's_highest_heavy_atom_Å": -4.6, "bader_charge_of_the_bound_molecule_e": -0.05}, "reactions": [{"sort": "addition of the face's O–H to its oxo ligand", "equation": "O–H* + RuO₄ → O–RuO₃(OH)*", "outcome": "DFT converged a saddle. On the way in between the inhibitors, the potential found no hump that lay above both its own top of the reaction and a level 1.1 eV under the gas.", "doubts": ["Some of these results are doubtful; see the notes after them."], "values": [{"quantity": "energy of the saddle, from the layer and the gas apart", "eV": {"r²SCAN+rVV10": 0.82, "HSE06-D3(BJ)": 0.92, "optB88-vdW": 0.65, "rev-vdW-DF2": 0.94}, "agreement": "The slab's 4 methods with dispersion agree on the sign, and span 0.29 eV, or 35% of r²SCAN+rVV10's value."}, {"quantity": "barrier, from the bound precursor to the saddle", "eV": {"r²SCAN+rVV10": 1.47, "HSE06-D3(BJ)": 1.61, "optB88-vdW": 1.43, "rev-vdW-DF2": 1.39}, "agreement": "The slab's 4 methods with dispersion span 0.22 eV, or 15% of r²SCAN+rVV10's value."}, {"quantity": "that top less the same reaction's on the clean face, each from its own reactants apart, in its own cell and at its own best site, which needn't be the same one", "eV": {"r²SCAN+rVV10": 0.18, "HSE06-D3(BJ)": 0.11, "optB88-vdW": 0.11, "rev-vdW-DF2": 0.23}, "agreement": "The slab's 4 methods with dispersion agree on the sign, and span 0.12 eV, or 67% of r²SCAN+rVV10's value."}, {"quantity": "reaction energy with all the products on the surface, from the layer and the gas apart", "eV": {"r²SCAN+rVV10": 0.62, "HSE06-D3(BJ)": 0.71, "optB88-vdW": 0.45, "rev-vdW-DF2": 0.77}, "agreement": "The slab's 4 methods with dispersion agree on the sign, and span 0.32 eV, or 52% of r²SCAN+rVV10's value."}], "states": [{"state": "the reaction's top", "energy_eV": 0.82, "lengths_Å": {"H91–O168": 1.08, "Ru166–O90": 2.25, "O90–H91": 1.4}, "height_of_its_Ru_above_the_undisturbed_layer's_highest_heavy_atom_Å": -5.4, "bonded_neighbours_Å": {"O90": "Si69 1.60, Ru166 2.25", "H91": "O168 1.08", "Ru166": "O169 1.67, O167 1.67, O170 1.68, O168 1.82, O90 2.25", "O168": "H91 1.08, Ru166 1.82"}, "bader_charges_e": {"O90": -1.44, "H91": 0.64, "Ru166": 2.44, "O168": -0.88}, "gap_eV": {"r²SCAN+rVV10": 0.92, "HSE06-D3(BJ)": 1.8}, "dipole_e_Å": -0.32}, {"state": "the products on the surface", "energy_eV": 0.62, "lengths_Å": {"H91–O168": 0.97, "Ru166–O90": 1.98, "O90–H91": 1.96}, "height_of_its_Ru_above_the_undisturbed_layer's_highest_heavy_atom_Å": -5.9, "bonded_neighbours_Å": {"O90": "Si69 1.61, Ru166 1.98", "H91": "O168 0.97", "Ru166": "O169 1.67, O167 1.68, O170 1.69, O168 1.91, O90 1.98", "O168": "H91 0.97, Ru166 1.91"}, "bader_charges_e": {"O90": -1.35, "H91": 0.62, "Ru166": 2.46, "O168": -0.97}, "gap_eV": {"r²SCAN+rVV10": 1.08, "HSE06-D3(BJ)": 2.14}, "dipole_e_Å": -0.38}], "notes_on_the_results": {"doubts": ["Its saddle wasn't followed down to the reactants and the products."]}}, {"sort": "an attack at a C–H bond of the inhibitor's, whose carbon is bonded to C and P", "equation": "[C₄H₉O₃P]H* + RuO₄ → [C₄H₉O₃P]ORuO₂(OH)*", "outcome": "DFT converged a saddle, which in the learned potential leads from the whole precursor to the products. On the way in between the inhibitors, the potential found no hump that lay above both its own top of the reaction and a level 1.1 eV under the gas.", "values": [{"quantity": "energy of the saddle, from the layer and the gas apart", "eV": {"r²SCAN+rVV10": 0.55, "HSE06-D3(BJ)": 0.47, "optB88-vdW": 0.38, "rev-vdW-DF2": 0.63}, "agreement": "The slab's 4 methods with dispersion agree on the sign, and span 0.25 eV, or 45% of r²SCAN+rVV10's value."}, {"quantity": "barrier, from the bound precursor to the saddle", "eV": {"r²SCAN+rVV10": 1.2, "HSE06-D3(BJ)": 1.16, "optB88-vdW": 1.16, "rev-vdW-DF2": 1.09}, "agreement": "The slab's 4 methods with dispersion span 0.11 eV, or 9% of r²SCAN+rVV10's value."}, {"quantity": "reaction energy with all the products on the surface, from the layer and the gas apart", "eV": {"r²SCAN+rVV10": -1.31, "HSE06-D3(BJ)": -2.08, "optB88-vdW": -1.27, "rev-vdW-DF2": -0.97}, "agreement": "The slab's 4 methods with dispersion agree on the sign, and span 1.11 eV, or 85% of r²SCAN+rVV10's value."}], "notes": ["In HSE06-D3(BJ) the atoms' moments differ much from r²SCAN+rVV10's in the reaction's top."], "states": [{"state": "the reaction's top", "energy_eV": 0.55, "lengths_Å": {"H128–O167": 1.12, "C115–O168": 2.47, "C115–H128": 1.49}, "height_of_its_Ru_above_the_undisturbed_layer's_highest_heavy_atom_Å": -3.8, "bonded_neighbours_Å": {"C115": "H127 1.10, C114 1.50, P116 1.79", "H128": "O167 1.12", "O167": "H128 1.12, Ru166 1.78", "O168": "Ru166 1.73"}, "bader_charges_e": {"C115": -0.79, "H128": 0.44, "O167": -0.81, "O168": -0.65}, "gap_eV": {"r²SCAN+rVV10": 1.65, "HSE06-D3(BJ)": 2.7}, "dipole_e_Å": -0.31}, {"state": "the products on the surface", "energy_eV": -1.31, "lengths_Å": {"H128–O167": 0.97, "C115–O168": 1.43, "C115–H128": 2.65}, "height_of_its_Ru_above_the_undisturbed_layer's_highest_heavy_atom_Å": -4.0, "bonded_neighbours_Å": {"C115": "H127 1.10, O168 1.43, C114 1.52, P116 1.83", "H128": "O167 0.97", "O167": "H128 0.97, Ru166 1.87", "O168": "C115 1.43, Ru166 1.88"}, "bader_charges_e": {"C115": -0.1, "H128": 0.6, "O167": -0.97, "O168": -0.96}, "gap_eV": {"r²SCAN+rVV10": 1.49, "HSE06-D3(BJ)": 2.94}, "dipole_e_Å": -0.62}], "positions_Å": {"the reaction's top": "C114 4.21 7.84 17.36; C115 5.42 7.72 16.49; P116 5.76 6.08 15.87; H127 5.49 8.48 15.69; H128 6.66 8.43 16.88; Ru166 8.25 7.92 18.48; O167 7.63 8.93 17.15; O168 6.86 6.91 18.33; O169 9.65 7.09 18.04; O170 8.23 8.74 19.95"}}], "rates": {"celsius": [150, 250, 350], "gas_pressure_Pa": 10, "log10_collisions_with_a_site_per_second": [4.3, 4.3, 4.2], "the_whole_molecule": {"vibrations": "estimated", "entropy_of_adsorption_J_per_mol_K_at_250_C_and_1_bar": -141, "desorption": {"log10_prefactor_per_second_at_250_C": 15.4, "arrhenius_activation_energy_eV_at_250_C": {"r²SCAN+rVV10": 0.54, "rev-vdW-DF2": 0.34, "optB88-vdW": 0.67, "HSE06-D3(BJ)": 0.57}, "log10_rate_constant_per_second": {"r²SCAN+rVV10": [9.0, 10.2, 11.1], "rev-vdW-DF2": [11.3, 12.1, 12.6], "optB88-vdW": [7.4, 8.9, 10.0], "HSE06-D3(BJ)": [8.5, 9.9, 10.7], "spread": [3.9, 3.2, 2.6]}}, "log10_share_of_sites_taken_if_it_did_not_react": {"r²SCAN+rVV10": [-4.7, -6.0, -6.8], "rev-vdW-DF2": [-7.0, -7.9, -8.4], "optB88-vdW": [-3.1, -4.7, -5.7], "HSE06-D3(BJ)": [-4.2, -5.6, -6.5], "spread": [3.9, 3.2, 2.7]}}, "reactions": [{"equation": "O–H* + RuO₄ → O–RuO₃(OH)*", "note": "By r²SCAN+rVV10 at 150 °C its product mostly falls back, so its rate rests on the assumed further step, and would be higher if that is quicker.", "vibrations": "from the clean face and estimated", "over_its_transition_state_from_the_bound_molecule": {"log10_prefactor_per_second_at_250_C": 11.2, "log10_rate_constant_per_second": {"r²SCAN+rVV10": [-4.5, -1.5, 0.6], "rev-vdW-DF2": [-3.6, -0.8, 1.1], "optB88-vdW": [-4.0, -1.1, 0.8], "HSE06-D3(BJ)": [-6.2, -2.9, -0.6], "spread": [2.6, 2.1, 1.7]}}, "log10_rate_per_site_per_second_if_it_were_the_only_reaction": {"r²SCAN+rVV10": [-20.4, -18.8, -17.7], "rev-vdW-DF2": [-22.3, -20.4, -19.0], "optB88-vdW": [-18.5, -17.3, -16.4], "HSE06-D3(BJ)": [-21.5, -19.7, -18.5], "spread": [3.8, 3.1, 2.6]}}, {"equation": "[C₄H₉O₃P]H* + RuO₄ → [C₄H₉O₃P]ORuO₂(OH)*, where the inhibitor's group is in square brackets", "vibrations": "calculated and estimated", "over_its_transition_state_from_the_bound_molecule": {"log10_prefactor_per_second_at_250_C": 12.0, "arrhenius_activation_energy_eV_at_250_C": {"r²SCAN+rVV10": 1.06, "rev-vdW-DF2": 0.96, "optB88-vdW": 1.03, "HSE06-D3(BJ)": 1.03}, "log10_rate_constant_per_second": {"r²SCAN+rVV10": [-0.6, 1.8, 3.4], "rev-vdW-DF2": [0.7, 2.8, 4.3], "optB88-vdW": [-0.3, 2.1, 3.7], "HSE06-D3(BJ)": [-0.2, 2.1, 3.7], "spread": [1.3, 1.0, 0.9]}}, "log10_reverse_rate_constant_per_second": {"r²SCAN+rVV10": [-7.9, -4.0, -1.3], "rev-vdW-DF2": [-4.8, -1.5, 0.8], "optB88-vdW": [-5.4, -1.9, 0.4], "HSE06-D3(BJ)": [-16.1, -10.6, -6.9], "spread": [11.3, 9.1, 7.7]}, "log10_chance_that_a_colliding_molecule_reacts_before_it_leaves": {"r²SCAN+rVV10": [-9.6, -8.5, -7.6], "rev-vdW-DF2": [-10.7, -9.3, -9.2], "optB88-vdW": [-7.7, -6.9, -6.8], "HSE06-D3(BJ)": [-8.8, -7.8, -7.0], "spread": [3.0, 2.4, 2.4]}, "log10_rate_per_site_per_second_if_it_were_the_only_reaction": {"r²SCAN+rVV10": [-5.3, -4.2, -3.4], "rev-vdW-DF2": [-6.4, -5.1, -5.0], "optB88-vdW": [-3.4, -2.6, -2.6], "HSE06-D3(BJ)": [-4.5, -3.5, -2.8], "spread": [3.0, 2.5, 2.4]}}]}}, "run_times": ["annealing of the layer with the learned potential PET-MAD and D3(BJ), 2 runs (165 to 181 atoms): 1,184 to 2,043 s each on 16 vCPUs (AMD EPYC).", "search for the precursor's poses on the layer with the learned potential PET-MAD and D3(BJ), 2 runs (170 to 186 atoms): 709 to 769 s each on 16 vCPUs (AMD EPYC).", "search for the precursor's reaction in the layer with the learned potential PET-MAD and D3(BJ), 4 runs (170 to 186 atoms): 1,961 to 3,240 s each on 16 vCPUs (AMD EPYC, Intel Xeon).", "r²SCAN+rVV10 relaxation of a molecule in the DFT code, with the learned potential PET-MAD choosing the steps (5 atoms): 27 s on 8 vCPUs (AMD EPYC).", "r²SCAN+rVV10 single point of a molecule in the DFT code, with a search for lower electronic states (5 atoms): 35 s on 8 vCPUs (AMD EPYC).", "r²SCAN+rVV10 relaxation, with the learned potential PET-MAD choosing the steps, 22 runs (165 to 186 atoms): 26 to 970 s each on 16 vCPUs (AMD EPYC, Intel Xeon).", "anneals by molecular dynamics, and relaxations with a learned potential, and not DFT, 8 runs (170 to 186 atoms): 117 to 175 s each on one shared H100.", "r²SCAN+rVV10 single point, with a search for lower electronic states, 13 runs (165 to 186 atoms): 91 to 424 s each on 16 vCPUs (AMD EPYC, Intel Xeon).", "r²SCAN+rVV10 search for a saddle in the DFT code, with the learned potential PET-MAD choosing the steps, 8 runs (170 to 186 atoms): 93 to 1,127 s each on 16 vCPUs (AMD EPYC, Intel Xeon).", "rev-vdW-DF2 single point, with a search for lower electronic states, 3 runs (165 to 181 atoms): 57 to 83 s each on 16 vCPUs (AMD EPYC, Intel Xeon).", "optB88-vdW single point, with a search for lower electronic states, 3 runs (165 to 181 atoms): 56 to 93 s each on 16 vCPUs (AMD EPYC).", "HSE06-D3(BJ) single point, with a search for lower electronic states, 2 runs (165 to 181 atoms): 17 to 20 s each on one H200.", "HSE06-D3(BJ) single point, with a search for lower electronic states (181 atoms): 19 s on one H100.", "rev-vdW-DF2 single point of a molecule in the DFT code, with a search for lower electronic states (5 atoms): 14 s on 8 vCPUs (AMD EPYC).", "optB88-vdW single point of a molecule in the DFT code, with a search for lower electronic states (5 atoms): 13 s on 8 vCPUs (AMD EPYC).", "HSE06-D3(BJ) single point of a molecule in the DFT code, with a search for lower electronic states (5 atoms): 16 s on 8 vCPUs (AMD EPYC).", "rev-vdW-DF2 single points on 5 structures in the DFT code, with a search for lower electronic states, 2 runs (170 to 186 atoms): 303 to 351 s each on 16 vCPUs (AMD EPYC).", "optB88-vdW single points on 5 structures in the DFT code, with a search for lower electronic states, 2 runs (170 to 186 atoms): 406 to 1,403 s each on 16 vCPUs (AMD EPYC, Intel Xeon).", "HSE06-D3(BJ) single points on 5 structures in the DFT code, with a search for lower electronic states, 2 runs (170 to 186 atoms): 117 to 155 s each on one H100.", "r²SCAN+rVV10 force constants by finite differences in the DFT code, 4 runs (165 to 186 atoms): 269 to 635 s each on 16 vCPUs (AMD EPYC, Intel Xeon).", "r²SCAN+rVV10 force constants by finite differences in the DFT code (5 atoms): 96 s on 8 vCPUs (AMD EPYC)."]}